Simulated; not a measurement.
{"formula": "NbCr2", "space_group": "Fd-3m", "property": "relaxed structure and ground state", "method": {"name": "r²SCAN", "program": "dft", "in_general": "The crystal is relaxed with density functional theory in a plane-wave PAW code, using r²SCAN, a meta-GGA functional, with spin. DFT starts from a learned potential's guess (PET-MAD or PET-OMat) where that lies near the starting structure, and from the starting structure too where the guess goes far. A few collinear magnetic orders are tried wherever a moment survives, and the relaxation keeps the starting symmetry unless such an order lowers it. All this is at 0 K, for perfectly ordered crystals, without zero-point energy, spin–orbit coupling, a Hubbard U or long-range dispersion forces.", "caveats": ["r²SCAN puts the magnetic metals Cr, Fe and Co too low in energy beside many of their compounds, so one that has been made can seem unstable, most of all where that element is among its competing phases. In our tests, the formation energies of CoSb, Co₂P, Zr₂Co, HfCo₂, FeGe, FeSi and Cr₃Si lay about 0.1 to 0.2 eV per atom above measured ones, but those of Pt's alloys with Cr or Fe (CrPt₃, FePt, FePt₃ and Fe₃Pt) lay about as far below."]}, "notes": ["r²SCAN puts the magnetic metals Cr, Fe and Co too low in energy beside many of their compounds, so one that has been made can seem unstable, most of all where that element is among its competing phases. In our tests, the formation energies of CoSb, Co₂P, Zr₂Co, HfCo₂, FeGe, FeSi and Cr₃Si lay about 0.1 to 0.2 eV per atom above measured ones, but those of Pt's alloys with Cr or Fe (CrPt₃, FePt, FePt₃ and Fe₃Pt) lay about as far below."], "values": {"volume_Å3_per_atom": 13.77, "density_g_per_cm3": 7.92, "formation_energy_eV_per_atom": 0.151, "cohesive_energy_eV_per_atom": 4.32, "band_gap_eV": 0.0, "magnetic_order": "none"}, "structure": {"origin_choice": 2, "cell": {"a": 6.914}, "sites": [["Nb", "8a", 0.125, 0.125, 0.125], ["Cr", "16d", 0.5, 0.5, 0.5]], "relaxed_in": "r²SCAN", "starting_structure": "a measured one from the Crystallography Open Database", "before_relaxation": {"space_group": "Fd-3m", "origin_choice": 2, "cell": {"a": 6.974}, "sites": [["Nb", "8a", 0.125, 0.125, 0.125], ["Cr", "16d", 0.5, 0.5, 0.5]]}}, "measured": ["Measured at an unlisted temperature: a = 6.974 Å (Izvestiya Akademii Nauk SSSR, Neorganicheskie Materialy 1, 2205, 1965; COD 1524739). The relaxed volume is 2.6% smaller."], "notes_on_the_results": {"notes": ["Relaxed NbCr₂: space group Fd-3m, 6 atoms in the primitive cell, 13.77 Å³ per atom, 7.92 g/cm³", "Neighbours: Nb has 12 Cr at 2.87 Å and 4 Nb at 2.99 Å. Cr has 6 Cr at 2.44 Å and 6 Nb at 2.87 Å [icosahedron].", "Formation energy: 0.151 eV per atom, from bcc Nb (space group Im-3m) and antiferromagnetic bcc Cr (space group Im-3m).", "Cohesive energy: 4.32 eV per atom, from free atoms. The elements' own are Nb 6.43, Cr 3.49. The calculated values leave out spin–orbit coupling, which lowers the cohesive energy of this crystal by 0.03 eV per atom, to 4.29. That estimate has only the changes in the elements' own cohesive energies.", "Magnetism: no moments. No lower state came from starting with parallel or opposed spins.", "Band gap (r²SCAN): none, so it is a metal. The density of states at the Fermi level, averaged over about 0.1 eV, is 0.99 per eV per atom."]}, "run_times": {"this_calculation": ["r²SCAN single point, 19 runs: from 2 s (6 atoms, 432 k-points, light settings) to 70 s (12 atoms, 216 k-points, spin-polarised, light settings) on 4 vCPUs (AMD EPYC), summing to 8.3 min.", "r²SCAN relaxation (6 atoms, 8×8×8 k-mesh, 4 steps): 9 s on 4 vCPUs (AMD EPYC).", "r²SCAN relaxation, 4 runs (12 atoms, spin-polarised): from 43 s (242 k-points, 8 steps) to 91 s (192 k-points, 10 steps) on 16 vCPUs (AMD EPYC), summing to 4.6 min.", "r²SCAN single point with band energies (6 atoms, 8×8×8 k-mesh, bands at 108 k-points): 5 s on 4 vCPUs (AMD EPYC).", "Together these used 1.8 vCPU-hours."]}}